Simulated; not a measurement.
{"formula": "La6Bi5Te", "space_group": "C2/m", "property": "surface energy and work function", "of": {"face": "(1 0 -1)", "termination": "La6Bi5Te, with La6Bi5Te at 3.30 Å beneath it as cut"}, "method": {"name": "r²SCAN+rVV10 on a slab", "program": "dft", "known_error": "In our r²SCAN tests, work functions were 0.2 eV too low on average and up to 0.7 (37 faces of 16 crystals), and five elements' mean surface energies within 21% of measurement; compounds' are untested."}, "notes": ["The surface stress is rough: in our test on one face of a metal, it went from 0.8 to 1.9 N/m with the mesh and the thickness.", "The cut breaks 7.7 La–Bi (3.28 to 3.30 Å) and 1.5 La–Te (3.32 Å) bonds per nm², for the two new faces together.", "The slab is bare and stoichiometric. A learned potential (PET-OMat) chose its cut and starting positions, from which r²SCAN+rVV10 relaxed it. A reconstruction may have been missed, and no other thickness was tried.", "The values leave out spin–orbit coupling."], "structure": {"cell": {"a": 8.082, "b": 13.997, "c": 8.082, "beta": 109.48}, "sites": [["La", "4i", 0.2484, 0, 0.7515], ["La", "8j", 0.2485, 0.1677, 0.2486], ["Bi", "2a", 0, 0, 0], ["Bi", "4g", 0, 0.334, 0], ["Bi", "4h", 0, 0.1669, 0.5], ["Te", "2d", 0, 0.5, 0.5]], "relaxed_in": "r²SCAN+rVV10", "starting_structure": "a calculated one from the Alexandria database", "slab": {"atoms": 48, "thickness_A": 13.2, "surface_cell": {"a": 9.33, "b": 14.0, "gamma": 90.0}}}, "values": {"surface_energy_J_per_m2": 0.64, "work_function_eV": 3.4, "tensile_surface_stress_averaged_over_directions_N_per_m": 0.8, "outer_atoms_move_out_from_slab_middle_A": {"La": -0.13, "Bi": 0.1, "Te": 0.04}}, "ground_state": {"method": "r²SCAN+rVV10", "program": "dft", "energy_above_hull_meV_per_atom": 0, "magnetic_order": "none"}, "run_times": {"this_property": ["The learned potential PET-OMat, first guess at the structure, which DFT may not use (12 atoms): 12 s on 4 vCPUs (AMD EPYC).", "The learned potential PET-OMat, screening and relaxations of candidate slabs, 3 runs (at most 112 atoms): from 35 s (1 face) to 4.7 min (17 faces) on 16 vCPUs (AMD EPYC), summing to 5.9 min.", "r²SCAN+rVV10 relaxation in a fixed cell, 3 runs (cell with vacuum, 4 steps): from 55 s to 3.5 min (both of those: 48 atoms, 12 k-points) on 16 vCPUs, summing to 6.0 min.", "r²SCAN+rVV10 single point, 6 runs: from 22 s (12 atoms, 480 k-points) to 2.4 min (48 atoms, 30 k-points, cell with vacuum) on 16 vCPUs, summing to 7.7 min.", "Together these used 5.2 vCPU-hours.", "These runs were for 3 cuts of its faces together."]}}